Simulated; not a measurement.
{"material": "amorphous La₀.₇Lu₀.₃O₁.₀₉N₀.₂₇ on GaN", "family": "amorphous insulators on GaN and silicon carbide", "design": {"channel": "GaN", "host": "La", "guest": "Lu", "share": 0.3, "nitrogen": 0.2}, "what": "one cell of amorphous La₀.₇Lu₀.₃O₁.₀₉N₀.₂₇", "formula": "La28Lu12N10O45", "method": "Quenched from the melt with the learned potential PET-MAD, which also gave the vibrations, and relaxed with its cell in r²SCAN (our DFT code). The gap with vibrations is from one snapshot, so its difference from the gap at rest is noisy. A gap is at Γ. It passes over one filled level for every 20 anions, and up to as many empty ones that are spread over fewer than ten atoms. The optical permittivity is from r²SCAN in VASP.", "check_against_measurements": {"summary": "Barriers for holes were compared with 18 photoemission values from three groups, mostly of simple oxides on GaN. A change of insulator within one group's values was 0.63 eV off, against 1.03 eV for predicting no change, but among the metal oxides alone it was hardly better than predicting no change. Barriers for electrons failed the same check (1.6 eV off, no better than no change), and oxynitrides, the interface's own dipole and the other properties are unchecked.", "properties": {"barrier for holes": {"bar": "missed, with an error in a change of 0.63 eV, where 0.5 was allowed and predicting no change gives 1.03", "least_change_taken_as_resolved": "0.65 eV"}}, "failed": {"barrier for electrons": "an error in a change of 1.63 eV, against a bar of 0.50 and 1.60 for predicting no change"}}, "known_limit": "Against 12 measured cases on GaN and SiC, ten of this method's conduction edges were within about 0.8 eV, as often high as low. MgO's was about 3 eV too low, and that of an oxide of Al and Ti 1.5 eV too high. So a change in the barrier for electrons between insulators was no better than predicting none.", "caveats": ["By our own rule, a cell is partly crystallised if its cations' strongest Bragg peak is over half a perfect crystal's. Glassy ones have 0.15 to 0.4 of it, and some lie between.", "The hybrid's gaps of these glasses can miss those of real films by about 2 eV either way. Silica's is 9.9 eV against a measured 8.9 (Afanas'ev and Stesmans, 2000), and MgO's barriers on GaN are 2.3 eV for holes and 0.1 for electrons, against a measured 1.2 and 2.8 (Supardan and colleagues, 2019)."], "quench_ps": 13.8, "partly_crystallised": false, "density_g_cm3": 6.899, "optical_permittivity_zz": 4.605, "gap_ev": {"r2scan": 2.263, "hse06": 3.047, "dielectric_dependent_pbe0": 3.531, "dielectric_dependent_pbe0_with_vibrations": 3.352}, "cations": {"La": {"anions_around": 5.893, "median_bond_angstrom": 2.472}, "Lu": {"anions_around": 5.5, "median_bond_angstrom": 2.222}}, "largest_force_left_ev_angstrom": 0.091, "structure_from_learned_potential": {"lattice_angstrom": [[11.767, 0.0, 0.0], [0.0, 11.767, 0.0], [0.0, 0.0, 11.767]], "sites_fractional": [["Lu", 0.8687, 0.8431, 0.1954], ["La", 0.5443, 0.5514, 0.1697], ["O", 0.8878, 0.7098, 0.3161], ["N", 0.7412, 0.8162, 0.7846], ["La", 0.543, 0.521, 0.6591], ["O", 0.14, 0.9488, 0.0007], ["O", 0.3939, 0.5582, 0.5345], ["O", 0.1924, 0.3651, 0.7582], ["O", 0.884, 0.9484, 0.0358], ["Lu", 0.5589, 0.1461, 0.8837], ["O", 0.1902, 0.0823, 0.7563], ["N", 0.3704, 0.549, 0.266], ["O", 0.9862, 0.5, 0.0915], ["La", 0.5556, 0.9078, 0.1083], ["La", 0.3494, 0.929, 0.5389], ["La", 0.7293, 0.6712, 0.9282], ["O", 0.6222, 0.981, 0.9333], ["Lu", 0.7047, 0.419, 0.4193], ["O", 0.4959, 0.4172, 0.0269], ["O", 0.0335, 0.5829, 0.5731], ["La", 0.2127, 0.2278, 0.6098], ["La", 0.2205, 0.2564, 0.1196], ["La", 0.3935, 0.3946, 0.3924], ["Lu", 0.6498, 0.3998, 0.9499], ["O", 0.1631, 0.6811, 0.8291], ["Lu", 0.5219, 0.2479, 0.1427], ["O", 0.7078, 0.885, 0.2604], ["O", 0.0441, 0.2163, 0.5042], ["N", 0.4045, 0.1859, 0.9805], ["O", 0.9131, 0.1299, 0.2304], ["La", 0.8565, 0.6088, 0.6619], ["La", 0.175, 0.5444, 0.1823], ["O", 0.2369, 0.7503, 0.5675], ["La", 0.2281, 0.5608, 0.6488], ["O", 0.3916, 0.5518, 0.7949], ["O", 0.37, 0.1369, 0.4833], ["La", 0.3598, 0.3701, 0.88], ["Lu", 0.8418, 0.5733, 0.1996], ["O", 0.2241, 0.4342, 0.0081], ["O", 0.1554, 0.6198, 0.3585], ["O", 0.8606, 0.4189, 0.3064], ["O", 0.668, 0.236, 0.0147], ["La", 0.0205, 0.7736, 0.9527], ["Lu", 0.8962, 0.9354, 0.6225], ["N", 0.4866, 0.0615, 0.7275], ["O", 0.9273, 0.3259, 0.8747], ["La", 0.0268, 0.4199, 0.4406], ["La", 0.0519, 0.4735, 0.8978], ["Lu", 0.223, 0.8808, 0.1686], ["O", 0.7318, 0.5013, 0.069], ["O", 0.3656, 0.2556, 0.2461], ["Lu", 0.8632, 0.1917, 0.5396], ["O", 0.8647, 0.0269, 0.4551], ["La", 0.7025, 0.7446, 0.4274], ["La", 0.7262, 0.0841, 0.3052], ["O", 0.5165, 0.8307, 0.5363], ["La", 0.7869, 0.3271, 0.746], ["O", 0.218, 0.3929, 0.512], ["La", 0.0162, 0.1316, 0.8328], ["La", 0.3484, 0.6933, 0.3981], ["O", 0.0386, 0.8989, 0.2384], ["N", 0.3148, 0.9004, 0.3438], ["La", 0.1535, 0.8674, 0.7208], ["O", 0.6988, 0.5122, 0.8046], ["La", 0.3416, 0.7007, 0.9382], ["Lu", 0.371, 0.0807, 0.3026], ["La", 0.3134, 0.0196, 0.9091], ["La", 0.0594, 0.0483, 0.3863], ["La", 0.5506, 0.8748, 0.7412], ["O", 0.6835, 0.591, 0.3054], ["N", 0.5388, 0.0777, 0.2241], ["N", 0.8345, 0.1159, 0.7109], ["O", 0.5488, 0.3754, 0.5294], ["La", 0.9179, 0.3164, 0.1401], ["O", 0.5798, 0.3694, 0.2761], ["N", 0.8511, 0.382, 0.5698], ["La", 0.5485, 0.186, 0.5865], ["N", 0.0714, 0.9336, 0.5479], ["N", 0.9786, 0.9245, 0.7986], ["O", 0.5462, 0.7081, 0.0219], ["O", 0.0966, 0.3507, 0.2444], ["La", 0.0434, 0.7488, 0.4471], ["O", 0.0503, 0.1953, 0.0259], ["O", 0.1981, 0.0727, 0.2064], ["O", 0.3578, 0.8462, 0.8067], ["O", 0.9247, 0.6183, 0.8521], ["Lu", 0.0235, 0.0399, 0.1095], ["O", 0.6908, 0.5818, 0.541], ["O", 0.3679, 0.8885, 0.0581], ["Lu", 0.7994, 0.9641, 0.8698], ["O", 0.7032, 0.2104, 0.4552], ["O", 0.1856, 0.7197, 0.0814], ["O", 0.8576, 0.7162, 0.0766], ["O", 0.574, 0.3063, 0.7856], ["O", 0.8609, 0.7728, 0.5483]]}, "structure_after_r2scan": {"lattice_angstrom": [[11.446, 0.121, 0.036], [0.121, 12.302, -0.635], [0.036, -0.635, 11.741]], "sites_fractional": [["Lu", 0.8676, 0.8533, 0.2205], ["La", 0.5553, 0.5374, 0.1661], ["O", 0.8954, 0.7206, 0.3222], ["N", 0.7326, 0.7736, 0.8149], ["La", 0.5403, 0.5184, 0.6595], ["O", 0.134, 0.9269, 0.9648], ["O", 0.3861, 0.5674, 0.5446], ["O", 0.1451, 0.3215, 0.7918], ["O", 0.8608, 0.9508, 0.0673], ["Lu", 0.5628, 0.1443, 0.8802], ["O", 0.1952, 0.0507, 0.765], ["N", 0.3967, 0.5546, 0.2868], ["O", 0.0231, 0.5647, 0.0903], ["La", 0.5739, 0.9009, 0.0991], ["La", 0.3151, 0.9524, 0.5702], ["La", 0.721, 0.6443, 0.9443], ["O", 0.6233, 0.9864, 0.9197], ["Lu", 0.7085, 0.4432, 0.4052], ["O", 0.5113, 0.4401, 0.9895], ["O", 0.0195, 0.6096, 0.5785], ["La", 0.1567, 0.2332, 0.6002], ["La", 0.2012, 0.2564, 0.1463], ["La", 0.3676, 0.4078, 0.399], ["Lu", 0.6762, 0.3801, 0.9233], ["O", 0.1677, 0.7055, 0.8334], ["Lu", 0.5217, 0.2275, 0.1495], ["O", 0.6862, 0.8705, 0.2713], ["O", 0.0713, 0.2159, 0.4098], ["N", 0.406, 0.1929, 0.9842], ["O", 0.8075, 0.1821, 0.2844], ["La", 0.8432, 0.6383, 0.6784], ["La", 0.2095, 0.5544, 0.1864], ["O", 0.2276, 0.765, 0.5876], ["La", 0.2165, 0.5862, 0.6617], ["O", 0.3739, 0.5368, 0.7934], ["O", 0.3461, 0.1291, 0.4931], ["La", 0.3499, 0.3633, 0.892], ["Lu", 0.8628, 0.5804, 0.1962], ["O", 0.2115, 0.4047, 0.0277], ["O", 0.1576, 0.6263, 0.3701], ["O", 0.8866, 0.432, 0.2768], ["O", 0.6675, 0.2353, 0.0169], ["La", 0.0379, 0.7228, 0.9914], ["Lu", 0.903, 0.9964, 0.5957], ["N", 0.4822, 0.0566, 0.7208], ["O", 0.8659, 0.3128, 0.8717], ["La", 0.0383, 0.4495, 0.4263], ["La", 0.0155, 0.4372, 0.9234], ["Lu", 0.2433, 0.8747, 0.1684], ["O", 0.7676, 0.4788, 0.0584], ["O", 0.3684, 0.2463, 0.2597], ["Lu", 0.8928, 0.2108, 0.4482], ["O", 0.8885, 0.9887, 0.3914], ["La", 0.7019, 0.7469, 0.432], ["La", 0.6889, 0.0535, 0.3503], ["O", 0.5143, 0.8242, 0.5264], ["La", 0.7921, 0.3119, 0.6776], ["O", 0.2025, 0.4035, 0.5441], ["La", 0.0098, 0.1581, 0.8309], ["La", 0.3602, 0.7065, 0.4245], ["O", 0.0521, 0.8895, 0.1995], ["N", 0.2933, 0.91, 0.3498], ["La", 0.1111, 0.8765, 0.7534], ["O", 0.7065, 0.495, 0.7864], ["La", 0.3631, 0.7088, 0.9272], ["Lu", 0.363, 0.0793, 0.3077], ["La", 0.3263, 0.0153, 0.9104], ["La", 0.0916, 0.0183, 0.3732], ["La", 0.5651, 0.8755, 0.7221], ["O", 0.6976, 0.5886, 0.3029], ["N", 0.5331, 0.0691, 0.2239], ["N", 0.9525, 0.1791, 0.6335], ["O", 0.56, 0.3749, 0.5192], ["La", 0.8268, 0.2884, 0.1427], ["O", 0.6145, 0.3624, 0.2489], ["N", 0.8536, 0.378, 0.5094], ["La", 0.5239, 0.1874, 0.5985], ["N", 0.0865, 0.9535, 0.5519], ["N", 0.927, 0.9831, 0.7838], ["O", 0.5451, 0.703, 0.0404], ["O", 0.1809, 0.3979, 0.2834], ["La", 0.0405, 0.7582, 0.4657], ["O", 0.0143, 0.19, 0.0552], ["O", 0.2047, 0.0617, 0.1847], ["O", 0.3887, 0.8436, 0.8025], ["O", 0.942, 0.5929, 0.8569], ["Lu", 0.0313, 0.0193, 0.083], ["O", 0.6885, 0.591, 0.5438], ["O", 0.382, 0.893, 0.0522], ["Lu", 0.7984, 0.926, 0.8959], ["O", 0.7171, 0.1431, 0.5387], ["O", 0.2261, 0.713, 0.0813], ["O", 0.8416, 0.7222, 0.0877], ["O", 0.5867, 0.2821, 0.776], ["O", 0.846, 0.8092, 0.5655]]}, "run_times": ["r²SCAN and HSE06 on the channel's crystal in our DFT code (4 atoms): 11 s on 16 vCPUs (Intel Xeon).", "melt, quench and vibrations of the glass with PET-MAD, 6 runs (95 atoms): 1,279 to 1,989 s each on 4 vCPUs (AMD EPYC).", "r²SCAN relaxation of the glass in our DFT code, 6 runs (95 atoms): 435 to 1,860 s each on 16 vCPUs (Intel Xeon).", "levels of the glass in our DFT code, once with HSE06 and twice with dielectric-dependent PBE0, 6 runs (95 atoms): 845 to 1,136 s each on 16 vCPUs (Intel Xeon).", "melt and quench of the insulator on the channel with PET-MAD, 10 runs (278 atoms): 510 to 1,710 s each on 16 vCPUs (AMD EPYC, Intel Xeon).", "r²SCAN relaxation of the stack in our DFT code, 10 runs (368 atoms): 792 to 2,317 s each on 16 vCPUs (Intel Xeon)."]}